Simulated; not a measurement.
{"formula": "YCoRh2Ga4", "space_group": "R-3m", "property": "magnetic moments under pressure", "method": {"name": "r²SCAN, from cells of slightly less and more volume with the shape and atoms relaxed, at 0 K", "program": "dft", "known_error": "In our tests of r²SCAN on three strongly magnetic metals, the net moment's fall with pressure was within 12% of the measured one in two of them, but three times too small in YFe₂, and in 29 crystals whose d ln m/d ln V was 1 or more, another meta-GGA found no magnetic order in half, and typically differed by a factor of two in the rest."}, "notes": ["The remaining notes are on the crystal's structure and ground state.", "r²SCAN puts the magnetic metals Cr, Fe and Co too low in energy beside many of their compounds, so one that has been made can seem unstable, most of all where that element is among its competing phases.", "A non-collinear magnetic order, of which none was calculated, may be lower.", "r²SCAN can give a metal moments that are too large, or that the real one lacks, and can choose the wrong order."], "structure": {"cell": {"a": 4.149, "c": 25.545}, "sites": [["Y", "3a", 0, 0, 0], ["Co", "3b", 0, 0, 0.5], ["Rh", "6c", 0, 0, 0.2346], ["Ga", "6c", 0, 0, 0.1341], ["Ga", "6c", 0, 0, 0.4024]], "relaxed_in": "r²SCAN", "starting_structure": "a calculated one from the Alexandria database"}, "values": {"log_moment_slope_with_log_volume": 3.39, "hydrostatic_bulk_modulus_GPa": 118}, "ground_state": {"method": "r²SCAN", "program": "dft", "energy_above_hull_meV_per_atom": 83, "magnetic_order": "antiferromagnetic"}, "notes_on_the_results": {"notes": ["With 2% less and more volume (steps of 0.02 in ln V), and the shape and atoms relaxed, in the same magnetic order, the pressure changes by +2.47 and −2.25 GPa, which is a bulk modulus of 118 GPa. Each 1% of volume changes a by 0.23% and c by 0.55%.", "The integral of the spin density's size, which is 0.19 μB per atom, changes by −7.08% when squeezed and by +6.49% when stretched, so d ln m/d ln V is 3.39."]}, "run_times": {"this_property": ["r²SCAN relaxation in a fixed cell, 7 runs (16 atoms, 336 k-points, spin-polarised): from 34 s to 1.9 min (both of those: 2 steps) on 16 vCPUs, summing to 7.7 min."]}}